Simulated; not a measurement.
{"formula": "HfTiO4", "space_group": "I4_1/a", "property": "point defect", "of": {"defect": "interstitial H"}, "method": {"name": "HSE06 supercell at one k-point, with the atoms held where r²SCAN left them after a search in PBEsol, and corrected for its size", "program": "VASP 6.6.1, with our DFT code for the band gap and the permittivities, and pydefect 0.10.1 for the correction"}, "notes": ["Charges from +1 to −1 were calculated, in a supercell of 96 atoms whose images lie 9.9 Å apart. There, at one mean-value k-point, away from Γ, VASP relaxed ten defect structures with PBEsol, and then, with r²SCAN, the best at each charge that the defect held. A relaxation stops, often at its first step in the second functional, once it is predicted to gain under 4 meV more in the first or 8 meV in the second, and that gain is counted. One that runs out of steps may have up to 50 meV left. The size correction (after Kumagai and Oba) uses a static permittivity of 16 to 34 by axis.", "VASP then ran HSE06 on three of the defect's structures and on the perfect cell, with the atoms held. Those are the states that were stable in r²SCAN or might become so, and the hybrid hasn't tested any other charge. The valence-band top is the perfect cell's highest level, moved by r²SCAN's step from its k-point to the true top, and the gap of 5.0 eV is HSE06's by our DFT code. These values leave out spin–orbit coupling, which hardly changes the ground state's gap.", "Only its likeliest places were calculated, so a lower one may have been missed. Only the nearest neighbours are listed, so longer bonds may be left out.", "The remaining notes are on the crystal's structure and ground state.", "In a wide-gap oxide of Ti, V, Nb, Ta, Mo or W, the gap in r²SCAN is typically 0 to 15% below the measured edge of absorption, by our tests."], "caution": "Some of these results are doubtful; see the notes after them.", "structure": {"origin_choice": 2, "cell": {"a": 4.944, "c": 10.421}, "sites": [["Hf", "4a", 0, 0.25, 0.125], ["Ti", "4b", 0, 0.25, 0.625], ["O", "16f", 0.1862, 0.0172, 0.2885]], "relaxed_in": "r²SCAN", "starting_structure": "a calculated one from the Alexandria database"}, "values": {"host_band_gap_eV": 4.97, "stable_charges": [1, 0, -1], "transition_levels": [{"charges": "+1/0", "above_valence_band_eV": 3.77, "below_conduction_band_eV": 1.19}, {"charges": "0/-1", "above_valence_band_eV": 4.61, "below_conduction_band_eV": 0.35}]}, "ground_state": {"method": "r²SCAN", "program": "our DFT code", "energy_above_hull_meV_per_atom": 19, "magnetic_order": "none"}, "notes_on_the_results": {"notes": ["As the Fermi level rises through the gap, the defect's charge goes from +1 to 0, then −1. (+1/0) lies 3.77 eV above the valence-band top and 1.19 eV below the conduction-band bottom. (0/−1) lies 4.61 eV above the valence-band top and 0.35 eV below the conduction-band bottom.", "Counting from the valence-band top, the study from r²SCAN's energies, in the same gap, has (+1/0) at 3.88 eV; (0/−1) unsettled at 4.23 eV. That study's energy at a charge of 0 isn't plain r²SCAN's, whose self-interaction tends to spread a carrier. The trapped electron's energy is taken from its orbital, as calculated in the same structure without that carrier.", "At a charge of +1, it has 1 O at 0.99 Å. At a charge of 0, with one unpaired electron and 93% of the atoms' spin on one Ti, it has 1 O at 0.98 Å. At a charge of −1, it has 2 Ti at 1.87 to 2.07 Å, 5 O at 2.05 to 2.26 Å and 1 Hf at 2.11 Å.", "With self-interaction taken out, the study in r²SCAN traps an electron 1.09 eV from the conduction-band bottom, at a charge of 0. Methods can differ by half an eV or more on such a carrier, even on one structure.", "In the study in r²SCAN, the last electron at a charge of −1 is bound hardly more deeply, if at all, than one that traps itself in the perfect crystal, which gains 0.65 eV with its self-interaction avoided. So it may belong or pass to the host, and that charge may not be stable. In such a compound of Ti, HSE06's gap may be too wide as well as too narrow, and the levels' depths err with it."], "on_the_method": {"known_error": "This sort of defect wasn't checked systematically, but donors' levels deeper than 0.1 eV were 0.3 eV from measured ones on average, and anion vacancies' 0.5 eV."}}, "run_times": {"this_property": ["Our DFT code, r²SCAN single point (12 atoms, 75 k-points): 7 s on 4 vCPUs (Intel Xeon).", "Our DFT code, HSE06 single point with band energies (12 atoms, 4×4×4 k-mesh, bands at 3 k-points): 39 s on 16 vCPUs (AMD EPYC).", "Our DFT code, r²SCAN single point with band energies (12 atoms, 147 k-points, bands at 4 k-points): 9 s on 4 vCPUs (AMD EPYC).", "Our DFT code, r²SCAN DFPT Γ-point phonons, permittivity and Born charges with their ground state (12 atoms, 75 k-points, further k-points of its own for the field's response): 19 s on 16 vCPUs (AMD EPYC).", "pydefect, finite-size charge corrections, 20 runs: 2 to 4 s each on 4 vCPUs, summing to 56 s.", "Its runs, timed or not, include those on the perfect crystal, and the semilocal search for the defect's structures."]}}